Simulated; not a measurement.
{"formula": "FeO(OH)", "space_group": "Pnma", "property": "surface energy and band edges", "of": {"face": "(1 0 1)", "termination": "half a plane of O2H2, with H at 0.82 Å beneath it as cut"}, "method": {"name": "r²SCAN+U (U = 2.5 eV on Fe) on a slab, with HSE06 for the band edges that are marked so", "program": "dft"}, "notes": ["The cut leaves half of one plane on each side, and a face that ends in a whole plane can have very different values.", "With a U, the d or f electrons at a face may have several states, and no other was sought.", "The slab is bare and stoichiometric. A learned potential (PET-OMat) chose its cut and starting positions, from which r²SCAN+U relaxed it, with its middle held.", "The remaining notes are on the crystal's structure and ground state.", "In our tests on oxides, the gap in r²SCAN with a U missed measured ones by 0.5 eV on average, and was about as often too wide as too narrow.", "r²SCAN+U can choose the wrong magnetic order, or give one to a crystal that really has none."], "caution": "Some of these results are doubtful; see the notes after them.", "structure": {"cell": {"a": 9.986, "b": 3.027, "c": 4.615}, "sites": [["Fe", "4c", 0.1464, 0.25, 0.0522], ["O", "4c", 0.3013, 0.25, 0.8001], ["O", "4c", 0.4458, 0.25, 0.3038], ["H", "4c", 0.414, 0.25, 0.1021]], "relaxed_in": "r²SCAN+U (U = 2.5 eV on Fe)", "starting_structure": "a measured one from the Crystallography Open Database", "slab": {"atoms": 80, "thickness_A": 20.9, "surface_cell": {"a": 3.03, "b": 11.0, "gamma": 90.0}}}, "values": {"surface_energy_J_per_m2": null, "ionisation_energy_eV": null, "electron_affinity_eV": null}, "ground_state": {"method": "r²SCAN+U", "program": "dft", "energy_above_hull_meV_per_atom": 0, "magnetic_order": "antiferromagnetic"}, "notes_on_the_results": {"notes": ["The slab, or the cell that it's set against, may not have kept the crystal's state of spins and orbitals, since the slab has under a quarter of that cell's gap. So its figures are unreliable, and none is given as a value.", "The cut breaks 6.0 Fe–O (1.93 Å) and 6.0 O–H (0.98 Å) bonds per nm², besides 6.0 O–H (1.79 Å) contacts, for the two new faces together."], "on_the_method": {"known_error": "None applies, since it gives no value."}}, "run_times": {"this_property": ["The learned potential PET-OMat, first guess at the structure, which DFT may not use (16 atoms): 12 s on 4 vCPUs (AMD EPYC).", "The learned potential PET-OMat, screening and relaxations of candidate slabs, 4 runs: from 98 s (at most 96 atoms, 1 face) to 6.7 min (at most 96 atoms, 12 faces) on 16 vCPUs, summing to 15 min.", "r²SCAN+U relaxation in a fixed cell, 10 runs (spin-polarised, cell with vacuum): from 44 s (32 atoms, 24 k-points, 6 steps) to 8.0 min (80 atoms, 48 k-points, 6 steps) on 16 vCPUs (Intel Xeon), summing to 32 min.", "r²SCAN+U single point, 13 runs (spin-polarised): from 20 s (16 atoms, 240 k-points) to 10 min (80 atoms, 90 k-points, cell with vacuum) on 16 vCPUs, summing to 31 min.", "r²SCAN+U single point, 2 runs (spin-polarised): 24 s (16 atoms, 105 k-points) and 35 s (32 atoms, 12 k-points, cell with vacuum) on 4 vCPUs (Intel Xeon).", "r²SCAN+U single point with band energies, 3 runs (spin-polarised, cell with vacuum): from 1.8 min (48 atoms, 35 k-points, bands at 37 k-points) to 6.1 min (80 atoms, 90 k-points, bands at 23 k-points) on 16 vCPUs (Intel Xeon), summing to 10 min.", "r²SCAN+U single point with band energies (16 atoms, 64 k-points, bands at 1 k-point, spin-polarised): 21 s on 4 vCPUs (Intel Xeon).", "HSE06 single point with band energies (16 atoms, 64 k-points, bands at 1 k-point, spin-polarised): 46 s on 16 vCPUs (AMD EPYC).", "HSE06 single point, 4 runs (spin-polarised, cell with vacuum): from 61 s (32 atoms, 12 k-points) to 5.0 min (48 atoms, 14 k-points) on 16 vCPUs (Intel Xeon), summing to 14 min.", "Together these used 28 vCPU-hours.", "These runs were for 4 cuts of its faces together."]}}